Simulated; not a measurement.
{"formula": "RbNd2CuS4", "space_group": "Cmcm", "property": "effective masses", "method": {"name": "r²SCAN without spin–orbit coupling or phonons, as the bare bands' conductivity masses, averaged over each edge's carriers at 300 K", "program": "Our DFT code and BoltzTraP2 26.3.1"}, "notes": ["A carrier's mass is the harmonic mean over directions.", "The distance to the next band is the least at one k-point, among the states within 0.1 eV of the edge.", "Real 4f levels, which are left out, can lie within the gap, and then take the place of a band edge.", "Coordinates of k are in the reciprocal axes of the conventional cell.", "The remaining notes are on the crystal's structure and ground state.", "Nd is calculated as trivalent, with its 4f electrons held in the core, so their moment and levels are left out. Its PAW file is pslibrary's, regenerated with an added f projector that was set by agreement with VASP.", "r²SCAN puts Cu's and Ag's filled d levels too high, so such a compound's gap is typically 0.6 to 1.1 eV too narrow, and can close."], "caution": "Some of these results are doubtful; see the notes after them.", "values": {"electron_mass_mₑ": 0.64, "electron_masses_by_direction_mₑ": {"along a": 0.32, "along b": 0.91, "along c": 2.2}, "electron_density_of_states_mass_mₑ": 0.84, "effective_density_of_conduction_states_at_300_K_per_cm3": 1.9e+19, "conduction_bottom_at": "zone-boundary point k = (0, 1, 0)", "distance_to_the_next_conduction_band_eV": 0.0, "hole_mass_mₑ": 1.9, "hole_masses_by_direction_mₑ": {"along a": 0.9, "along c": 2.9, "along b": 8.5}, "hole_density_of_states_mass_mₑ": 2.2, "effective_density_of_valence_states_at_300_K_per_cm3": 8.1e+19, "valence_top_at": "Γ", "distance_to_the_next_valence_band_eV": 0.0}, "structure": {"cell": {"a": 4.088, "b": 14.112, "c": 14.05}, "sites": [["Rb", "4c", 0, 0.1054, 0.25], ["Nd", "8f", 0, 0.3653, 0.0612], ["Cu", "4c", 0, 0.8347, 0.25], ["S", "4a", 0, 0, 0], ["S", "4c", 0, 0.4234, 0.25], ["S", "8f", 0, 0.2606, 0.6135]], "relaxed_in": "r²SCAN", "starting_structure": "a measured one from the Crystallography Open Database"}, "ground_state": {"method": "r²SCAN", "program": "our DFT code", "energy_above_hull_meV_per_atom": 0, "magnetic_order_without_4f_moments": "none"}, "notes_on_the_results": {"notes": ["The gap of these bands, 1.08 eV, is well under HSE06's, 1.83, so their edges may be other states than the real ones, or have other shapes."], "on_the_method": {"known_error": "These bands' gap is far from HSE06's, which our tests don't cover, and a light band's mass can then be off by a factor of two or more."}}, "run_times": {"this_property": ["Our DFT code, r²SCAN single point with band energies, 6 runs (16 atoms, 24 k-points): from 9 s (bands at 40 k-points) to 27 s (bands at 320 k-points) on 16 vCPUs (AMD EPYC), summing to 1.8 min.", "BoltzTraP2, band interpolation and Boltzmann transport (16 atoms, 7 bands, 478 irreducible k-points): 16 s on 4 vCPUs (AMD EPYC).", "Together these used 29 vCPU-minutes."]}}